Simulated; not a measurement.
{"formula": "Rh4Zn2GaGe", "space_group": "P4/mmm", "property": "orbital make-up of the electronic states", "method": {"name": "r²SCAN, with Löwdin's projections of the states", "program": "our DFT code", "known_error": "In our tests on 61 crystals, our DFT code and VASP agreed within 0.05 eV on a centre and 1 point on a share nine times in ten, but another choice of orbitals often changes a share by 10 to 60% of itself, and typically moves a centre by 0.1 eV, or by 0.3 for an early metal's d and 0.7 for a metal's p."}, "notes": ["Our DFT code projects the states on free atoms' orbitals, made orthogonal by Löwdin's method, and our own script averages over energy, so counts and shares are approximate.", "A shell's centre is the mean energy of the middle 80% of its filled states, over all its element's atoms, and its marks are the means around their 10% and 90% points. Its count includes its share of the bonds, so a formally empty shell has one too.", "In our tests against measurement (in arXiv:1505.05245 and arXiv:2007.11150), r²SCAN put the d states of Zn and Cd 1.6 to 3.2 eV too high.", "Energies are from the Fermi level, and states are counted down to −12 eV, or −17 for Zn 3d, Ga 4s, Ga 4p, Ge 4s and Ge 4p. A shell may have gaps between its marks, so its centre is a mean and needn't be a level. Weight in a distant band can pull a mark far out, and the centre too.", "Densities of states are of both spins, and are converged to about 5%, except beside narrow peaks and in dips. Those at the Fermi level are averaged over about 0.1 eV, so beside a steep edge they take in its tail.", "The rest of the states lies in shells that aren't named, such as most elements' outer s, or in no orbital, as between the atoms. Most metals' empty p shells aren't projected on, so their neighbours' counts and shares take in part of that weight."], "values": {"filled_shells": {"Rh 4d": {"electrons_per_atom": 8.6, "centre_eV": -2.85, "lower_mark_eV": -5.6, "upper_mark_eV": -1.2}, "Zn 3d": {"electrons_per_atom": 10.0, "centre_eV": -7.59, "lower_mark_eV": -7.8, "upper_mark_eV": -6.6}, "Ga 4s": {"electrons_per_atom": 1.2, "centre_eV": -7.85, "lower_mark_eV": -9.2, "upper_mark_eV": -3.9}, "Ga 4p": {"electrons_per_atom": 2.4, "centre_eV": -4.37, "lower_mark_eV": -7.4, "upper_mark_eV": -1.6}, "Ge 4s": {"electrons_per_atom": 1.4, "centre_eV": -10.18, "lower_mark_eV": -11.4, "upper_mark_eV": -5.1}, "Ge 4p": {"electrons_per_atom": 2.9, "centre_eV": -4.96, "lower_mark_eV": -7.6, "upper_mark_eV": -2.0}}, "states_at_the_fermi_level_per_eV_per_atom": 0.17, "mean_states_per_eV_per_atom_in_ranges_from_the_fermi_level": {"−1.5 to 0 eV": 0.55, "−0.3 to 0 eV": 0.2, "0 to 0.3 eV": 0.16, "0 to 1.5 eV": 0.41}, "shares_at_the_fermi_level_percent": {"Rh 4d": 69, "Ge 4p": 9, "Ga 4p": 6, "Ga 4s": 2, "Ge 4s": 1, "Zn 3d": 1, "the rest": 12}, "states_at_the_fermi_level_per_eV_per_atom_of_its_element": {"Rh 4d": 0.24, "Zn 3d": 0.008, "Ga 4s": 0.022, "Ga 4p": 0.089, "Ge 4s": 0.017, "Ge 4p": 0.12}}, "structure": {"cell": {"a": 4.228, "c": 5.976}, "sites": [["Rh", "4i", 0, 0.5, 0.2466], ["Zn", "1a", 0, 0, 0], ["Zn", "1d", 0.5, 0.5, 0.5], ["Ga", "1b", 0, 0, 0.5], ["Ge", "1c", 0.5, 0.5, 0]], "relaxed_in": "r²SCAN", "starting_structure": "a calculated one from the Open Quantum Materials Database"}, "ground_state": {"method": "r²SCAN", "program": "our DFT code", "energy_above_hull_meV_per_atom": 1, "magnetic_order": "none"}, "notes_on_the_results": {"notes": ["Within 1.5 eV of the Fermi level the density of states, per eV and atom and averaged over about 0.1 eV, is highest (1.55) at the lower end of that range. Within 1.5 eV of the Fermi level it is lowest (0.15) at +0.05 eV."]}, "run_times": {"this_property": ["Our DFT code, r²SCAN single point with density of states (8 atoms, 486 k-points, 2,816-point k-mesh for the density of states): 13 s on 16 vCPUs (AMD EPYC)."]}}